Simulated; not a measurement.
{"formula": "Ca3Au2Sn4", "space_group": "C2/m", "property": "electric field gradients and quadrupole couplings", "method": {"name": "r²SCAN", "program": "dft", "known_error": "These runs use's own PAW data, which differ from the ground state's."}, "notes": ["The gradients are for atoms at rest. Vzz is the tensor's principal value of largest size. A coupling is the size of eQVzz/h, for the isotope's tabulated quadrupole moment Q (Stone, IAEA, INDC(NDS)-0833, 2021). A site's number counts its element's sites in the structure's order.", "Spin–orbit coupling is left out, which can move the gradients at and beside Au and Sn. In our tests it moved some heavy elements' by next to nothing, and Bi's in Bi₂Se₃ by over half."], "caution": "Some of these results are doubtful; see the notes after them.", "values": {"sites": {"Ca1": {"Vzz_1e21_V_per_m2": 1.41, "asymmetry": 0.2, "isotope": "43Ca", "quadrupole_coupling_size_MHz": 1.39, "highest_NQR_line_MHz": 0.296}, "Ca2": {"Vzz_1e21_V_per_m2": -0.4, "asymmetry": 0.35, "isotope": "43Ca", "quadrupole_coupling_size_MHz": 0.394, "highest_NQR_line_MHz": 0.083}, "Au": {"Vzz_1e21_V_per_m2": 22.7, "asymmetry": 0.38, "Vzz_axis": "at 86° to its shortest bond (to Sn)", "isotope": "197Au", "quadrupole_coupling_size_MHz": 301, "highest_NQR_line_MHz": 154}, "Sn1": {"Vzz_1e21_V_per_m2": -9.13, "asymmetry": 0.77}, "Sn2": {"Vzz_1e21_V_per_m2": -11.7, "asymmetry": 0.33}}}, "structure": {"cell": {"a": 11.304, "b": 4.852, "c": 9.102, "beta": 113.66}, "sites": [["Ca", "2a", 0, 0, 0], ["Ca", "4i", 0.3205, 0, 0.3588], ["Au", "4i", 0.4065, 0, 0.7288], ["Sn", "4i", 0.0202, 0, 0.3517], ["Sn", "4i", 0.2714, 0, 0.9214]], "relaxed_in": "r²SCAN", "starting_structure": "a calculated one from the Alexandria database"}, "ground_state": {"method": "r²SCAN", "program": "dft", "energy_above_hull_meV_per_atom": 86, "magnetic_order": "none"}, "notes_on_the_results": {"notes": ["By Löwdin's projections in the DFT code, Au's d orbitals hold 9.66 electrons, and dxy + dx²−y² − (dxz + dyz)/2 − dz² is −0.06, with z along the axis of Vzz. These counts move charge from anions to cations, so they compare only between sites with like neighbours, and to about 0.03 electron. A positive imbalance makes Vzz more positive, but uneven p orbitals, which aren't counted, often outweigh it.", "The gradient at Au is less sure than the known error says. Those of linear gold(I) were 11 to 38% too small, and those of square-planar gold(III) up to 1.9 mm/s off, most of all where the measured one is near zero.", "At Ca1, Ca2, Sn1 and Sn2, a coarser mesh of k-points may change the gradient by up to a quarter, or by 0.04 × 10²¹ V/m² where it is small."]}, "run_times": {"this_property": ["r²SCAN single point with electric field gradients (9 atoms, 1,944 k-points): 43 s on 16 vCPUs (Intel Xeon).", "r²SCAN single point with electric field gradients on a coarser k-mesh as a check (9 atoms, 810 k-points): 62 s on 4 vCPUs (Intel Xeon).", "r²SCAN single point (9 atoms, 432 k-points): 20 s on 16 vCPUs (AMD EPYC).", "Together these used 21 vCPU-minutes."]}}